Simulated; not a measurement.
{"formula": "Ca4PdN2", "space_group": "Cmcm", "property": "spin–orbit splittings at the band edges", "method": {"name": "r²SCAN with spin–orbit coupling", "program": "dft", "known_error": "In our tests on 11 semiconductors with no atom heavier than tellurium, r²SCAN's split-off energies were typically 5% under the measured ones (in Carrier and Wei, arXiv:cond-mat/0403409), while its gaps are usually too narrow, and its spin splittings have had only one test against measurement (Sakano et al., arXiv:1205.3005)."}, "notes": ["The bands, and so the gap, were made self-consistent with spin–orbit coupling, with no atom moved.", "The crystal has an inversion, which with time reversal keeps every level twofold, so no band's spins are split.", "Coordinates of k are in the reciprocal axes of the conventional cell."], "values": {"r²SCAN_gap_without_the_coupling_eV": 0.73, "r²SCAN_gap_with_the_coupling_eV": 0.73, "valence_top_at": "near k = (0.49, 0.03, 0)", "conduction_bottom_at": "near k = (0, 0.79, 0)", "valence_spin_splitting_meV": 0, "valence_spin_splitting_coefficient_α_eV_Å": 0, "conduction_spin_splitting_meV": 0, "conduction_spin_splitting_coefficient_α_eV_Å": 0}, "structure": {"cell": {"a": 3.675, "b": 12.082, "c": 12.311}, "sites": [["Ca", "4a", 0, 0, 0], ["Ca", "4c", 0, 0.4398, 0.25], ["Ca", "8f", 0, 0.2617, 0.5999], ["Pd", "4c", 0, 0.1223, 0.25], ["N", "8f", 0, 0.3637, 0.0697]], "relaxed_in": "r²SCAN", "starting_structure": "a calculated one from the Alexandria database"}, "ground_state": {"method": "r²SCAN", "program": "dft", "energy_above_hull_meV_per_atom": 66, "magnetic_order": "none"}, "notes_on_the_results": {"notes": ["Without the coupling, neither edge is a threefold level that lies clear of the other bands, so no split-off energy is given.", "The remaining notes are on the crystal's structure and ground state.", "At its size, the gap in r²SCAN is typically 20 to 40% too narrow, by our tests, and can be under half the real one."]}, "run_times": {"this_property": ["r²SCAN+SOC single point with band energies (14 atoms, 80 k-points, with a search for the band edges over many further k-points): 33 s on 16 vCPUs (AMD EPYC)."]}}